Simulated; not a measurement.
{"material": "amorphous Si₆₈Ca₃₂ oxynitride with 23% N", "nominal_atomic_percent": {"Ca": 12.77, "N": 13.82, "O": 46.28, "Si": 27.13}, "how_its_cells_were_made": "The learned potential PET-MAD-S 1.6 cooled 6 melts of about 102 atoms (starting temperature 3700 to 4400 K) at 81 to 96 K/ps, with its pressure corrected to DFT's, to 45% of their starting temperature, and then to 300 K in a few ps. VASP, in r²SCAN+rVV10 without spin, then relaxed each glass's atoms and volume at 0 K. Springs kept the hot anions from pairing. So fast a quench leaves more disorder than a real glass has, and the composition may really crystallise or unmix.", "cells": 6, "density": {"method": "The volume that VASP's r²SCAN+rVV10 gave after the learned potential's quench.", "known_error": "It was 4% from the measured density (root mean square) in 45 oxide glasses and dense films.", "g_per_cm3": 2.74}, "thermal_conductivity": {"method": "Calculated by the harmonic theory of Allen and Feldman, in r²SCAN+rVV10 without spin, by our plane-wave PAW DFT code. That relaxed each cell's atoms again at its volume, to 0.003 eV/Å, and found its force constants by perturbation theory, at 500 eV and Γ. They were interpolated to 4×4×4 wavevectors, with the long-ranged forces of the Born charges. A mode's diffusivity sums its couplings to the others by the heat flux, and we gave that sum's delta function a Gaussian's standard deviation of 1.4 meV, which is four spacings of the lower half of the modes. The modes have Bose–Einstein statistics, and the structure is frozen at every temperature. Anharmonicity, the long free paths of sound waves, any electrons' heat and a film's interfaces are left out.", "known_error": "It usually reads low, and it failed its check on films. For about 55 bulk oxide glasses at room temperature, it gave a median 0.8 of the measured value, and 0.65 to 1.1 for eight in ten. About a quarter of those were measured as diffusivities, which we multiplied by our own heat capacities. For 19 oxide and nitride films the median was 0.8 too, but that range was 0.5 to 1.6, and it predicted the changes between one laboratory's films no better than assuming none. In–Zn and In–Ga–Zn oxides read 0.45 to 0.75, and no oxide of Hf or Zr could be checked. Other temperatures are nearly unchecked, and the cold values can be much lower still, as Si₃N₄'s was at 100 K.", "numerical_tests": "In tests on three to fourteen oxide cells each, other k-points, a higher cutoff or HSE06 moved the value at 300 K by under 2%. Twice the atoms moved Al₂O₃'s by 2%, and SiO₂'s by −1 ± 8%. VASP's force constants, with our own sum, agreed within 3% in two cells.", "at_300_k_w_per_m_k": 0.89, "its_standard_error_over_the_cells": 0.03, "by_cell_at_300_k_w_per_m_k": {"1": 0.86, "2": 0.939, "3": 0.782, "4": 0.901, "5": 0.911, "6": 0.95}, "thermal_diffusivity_at_300_k_mm2_per_s": 0.452, "by_temperature_w_per_m_k": {"100 K": 0.447, "150 K": 0.623, "200 K": 0.743, "250 K": 0.828, "300 K": 0.89, "400 K": 0.974, "500 K": 1.03, "600 K": 1.06}}, "minimum_thermal_conductivity": {"method": "Cahill and Pohl's formula, for comparison, with the speeds of sound from Voigt's averages of VASP's r²SCAN+rVV10 elastic constants. For those a learned potential proposed how the ions follow a strain.", "known_error": "For about 75 oxides and nitrides, the value at 300 K was a median 1.0 times the measured one, and 0.7 to 1.6 for eight in ten. Such cells' Young's moduli average about a fifth under the measured ones, so the speeds are probably a tenth low.", "longitudinal_and_transverse_speeds_km_per_s": [6.28, 3.46], "at_300_k_w_per_m_k": 1.1, "at_high_temperature_w_per_m_k": 1.3}, "thermodynamics": {"method": "Our harmonic sums over the same r²SCAN+rVV10 modes of our DFT code, at constant volume.", "known_error": "They weren't checked against measurements. They leave out anharmonicity, expansion, the glass transition and the configurational entropy.", "heat_capacity_j_per_g_k": {"100 K": 0.263, "150 K": 0.414, "200 K": 0.537, "250 K": 0.637, "300 K": 0.719, "400 K": 0.84, "500 K": 0.919, "600 K": 0.971}, "vibrational_entropy_at_300_k_j_per_k_and_mole_of_atoms": 15.2, "zero_point_energy_mev_per_atom": 93.9}, "vibrations": {"method": "Our sums over the same harmonic r²SCAN+rVV10 modes and Allen–Feldman diffusivities of our DFT code, with the cells pooled. A participation ratio is 1 where all atoms share a mode's energy equally.", "known_error": "They weren't checked against measurements. In four cells of various glasses, VASP's wavenumbers agreed within about 5 cm⁻¹ (root mean square). So small a cell describes the lowest band poorly, and overstates a localised mode's participation ratio.", "columns": ["per cent of the modes", "their mean diffusivity in mm²/s", "per cent of the conductivity at 300 K", "their mean participation ratio at Γ", "per cent of the infrared intensity at Γ, by the Born charges of every cell"], "by_wavenumber_per_cm": {"0 to 100": [5.2, 0.907, 16.1, 0.3, 0.7], "100 to 200": [14.1, 0.636, 29.9, 0.36, 2.6], "200 to 300": [14.7, 0.483, 22.0, 0.41, 4.8], "300 to 400": [13.0, 0.374, 13.5, 0.45, 5.5], "400 to 500": [12.2, 0.325, 9.5, 0.45, 9.6], "500 to 600": [6.6, 0.245, 3.3, 0.37, 4.9], "600 to 700": [5.2, 0.201, 1.7, 0.28, 3.7], "700 to 800": [5.7, 0.152, 1.1, 0.24, 7.5], "800 to 900": [5.1, 0.128, 0.7, 0.15, 14.1], "900 to 1000": [7.7, 0.169, 1.0, 0.18, 23.4], "1000 to 1100": [6.7, 0.229, 0.9, 0.18, 14.3], "1100 to 1200": [3.1, 0.179, 0.2, 0.08, 6.9], "1200 to 1300": [0.5, 0.086, 0.0, 0.02, 1.6], "1300 to 1400": [0.1, 0.047, 0.0, 0.02, 0.4]}}, "dielectric_response": {"method": "Perturbation theory in r²SCAN+rVV10 by our DFT code, on a shifted 2×2×2 mesh, with the ions' part from the harmonic modes at Γ. One soft mode can dominate that part in a cell, so these are medians over every cell.", "known_error": "These weren't themselves checked against measurements. In 356 oxide cells both constants were a median 2% above those of a method in VASP, whose static constant erred by about 25% against measured oxides. That one was 1.6 to 1.8 times too high for five of nine films with much La or Zr, and only 0.4 to 0.6 of the four highest measured constants, those of Nb₂O₅, SrTa₂O₆, LaLuO₃ and a bismuth borate.", "electronic_dielectric_constant": 2.85, "static_dielectric_constant": 8.42, "mean_born_charges_e": {"Ca": 2.38, "N": -2.15, "O": -1.83, "Si": 3.1}}, "run_times": ["r²SCAN+rVV10 relaxation, perturbation theory with a field and Allen–Feldman sums in our DFT code, 6 runs (100 to 103 atoms): 431 to 546 s each on 16 vCPUs (AMD EPYC)."]}